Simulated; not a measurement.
{"formula": "BaNi2In3", "space_group": "Cmcm", "property": "plasma frequency and Fermi velocity", "method": {"name": "r²SCAN", "program": "The DFT code and BoltzTraP2 26.3.1", "known_error": "In our tests on 28 metals, its plasma frequencies missed the measured ones by 13% in the median and were mostly too high, most of all in the magnets Fe and FeSn, at 1.7 and 2.6 times the measured."}, "notes": ["BoltzTraP2 interpolated the bands from 943 irreducible k-points. The sums over the Fermi surface are at 300 K, without spin–orbit coupling. The plasma frequency is Drude's, unscreened. All electrons are taken to have one mean free path λ, which isn't calculated. Correlations that make electrons heavier are left out."], "values": {"plasma_frequency_eV": 2.91, "rms_fermi_velocity_1e5_m_per_s": 3.38, "resistivity_times_mean_free_path_1e-16_ohm_m2": 21.5, "lowest_plasma_frequency_eV": 2.81, "highest_plasma_frequency_eV": 2.98, "resistivity_times_mean_free_path_along_best_axis_1e-16_ohm_m2": 18.1, "resistivity_times_mean_free_path_along_worst_axis_1e-16_ohm_m2": 24.5}, "structure": {"cell": {"a": 11.435, "b": 8.33, "c": 5.544}, "sites": [["Ba", "4c", 0, 0.1487, 0.25], ["Ni", "8e", 0.3064, 0, 0], ["In", "4c", 0, 0.5658, 0.25], ["In", "8g", 0.2014, 0.7823, 0.25]], "relaxed_in": "r²SCAN", "starting_structure": "a calculated one from the Alexandria database"}, "ground_state": {"method": "r²SCAN", "program": "dft", "energy_above_hull_meV_per_atom": 72, "magnetic_order": "none"}, "notes_on_the_results": {"notes": ["The plasma frequency is 2.98 eV along a, 2.96 along c and 2.81 along b, with a root mean square of 2.91. On their own k-mesh, these sums have 0.63 states per eV and atom at the Fermi level.", "The resistivity times λ is 18.1 × 10⁻¹⁶ Ω m² along c, 23.0 along b and 24.5 along a, with a harmonic mean of 21.5."]}, "run_times": {"this_property": ["r²SCAN single point with band energies, 7 runs (12 atoms, 192 k-points): from 10 s (bands at 58 k-points) to 66 s (bands at 320 k-points) on 16 vCPUs, summing to 4.2 min.", "BoltzTraP2, band interpolation and Boltzmann transport, 4 runs (12 atoms, 7 bands): from 4 s (58 irreducible k-points) to 7 s (943 irreducible k-points) on 4 vCPUs (Intel Xeon), summing to 22 s.", "Together these used 69 vCPU-minutes."]}}